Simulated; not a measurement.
{"formula": "Rb2KRhF6", "space_group": "Fm-3m", "property": "orbital make-up of the electronic states", "method": {"name": "r²SCAN, with Löwdin's projections of the states", "program": "our DFT code", "known_error": "In our tests on 61 crystals, our DFT code and VASP agreed within 0.05 eV on a centre and 1 point on a share nine times in ten, but another choice of orbitals often changes a share by 10 to 60% of itself, and typically moves a centre by 0.1 eV, or by 0.3 for an early metal's d and 0.7 for a metal's p."}, "notes": ["Our DFT code projects the states on free atoms' orbitals, made orthogonal by Löwdin's method, and our own script averages over energy, so counts and shares are approximate.", "A shell's centre is the mean energy of the middle 80% of its filled states, over all its element's atoms, and its marks are the means around their 10% and 90% points. Its count includes its share of the bonds, so a formally empty shell has one too.", "What a shell has below the lowest energy that is counted, as in the 2s bands of N, O and F, is left out, so its count can be short.", "Energies are from the valence-band top, and states are counted down to −12 eV, or −17 for Rb 4p and K 3p. A shell may have gaps between its marks, so its centre is a mean and needn't be a level. Weight in a distant band can pull a mark far out, and the centre too.", "The shares of the highest filled and the lowest empty state are means over any states that are degenerate with them. Those within 0.3 eV can differ, since a flatter band nearby can outweigh that state.", "The rest of the states lies in shells that aren't named, such as most elements' outer s, or in no orbital, as between the atoms. Most metals' empty p shells aren't projected on, so their neighbours' counts and shares take in part of that weight.", "These states are calculated without spin–orbit coupling, which would split Rb 4p.", "The remaining notes are on the crystal's structure and ground state.", "In our tests on compounds of Rh, Ir, Pd, Pt or Au with oxygen or a halogen, the gap in r²SCAN was typically 30 to 50% narrower than HSE06's, which may itself be too wide."], "values": {"filled_shells": {"Rb 4p": {"electrons_per_atom": 6.0, "centre_eV": -9.98, "lower_mark_eV": -10.1, "upper_mark_eV": -9.9}, "K 3p": {"electrons_per_atom": 6.0, "centre_eV": -11.93, "lower_mark_eV": -12.0, "upper_mark_eV": -11.6}, "Rh 4d": {"electrons_per_atom": 7.1, "centre_eV": -1.79, "lower_mark_eV": -5.7, "upper_mark_eV": 0.0}, "F 2p": {"electrons_per_atom": 5.7, "centre_eV": -4.06, "lower_mark_eV": -5.5, "upper_mark_eV": -2.8}}, "shares_within_0.3_eV_of_the_valence_band_top_percent": {"Rh 4d": 74, "F 2p": 24, "the rest": 2}, "shares_within_0.3_eV_of_the_conduction_band_bottom_percent": {"Rh 4d": 66, "F 2p": 28, "the rest": 5}, "shares_of_the_highest_filled_state_percent": {"Rh 4d": 74, "F 2p": 26, "the rest": 1}, "shares_of_the_lowest_empty_state_percent": {"Rh 4d": 67, "F 2p": 25, "the rest": 9}}, "structure": {"cell": {"a": 8.902}, "sites": [["Rb", "8c", 0.25, 0.25, 0.25], ["K", "4a", 0, 0, 0], ["Rh", "4b", 0.5, 0.5, 0.5], ["F", "24e", 0.2776, 0, 0]], "relaxed_in": "r²SCAN", "starting_structure": "a measured one from the Crystallography Open Database"}, "ground_state": {"method": "r²SCAN", "program": "our DFT code", "energy_above_hull_meV_per_atom": 0, "magnetic_order": "none"}, "notes_on_the_results": {"notes": ["The highest energy at which Rb 4p holds most of the states is −9.86 eV, and the next band begins 3.85 eV above that. The highest energy at which K 3p holds most of the states is −11.91 eV, and the next band begins 1.75 eV above that."]}, "run_times": {"this_property": ["Our DFT code, r²SCAN single point with density of states (10 atoms, 5×5×5 k-mesh, 11×11×11 k-mesh for the density of states): 5 s on 16 vCPUs (AMD EPYC)."]}}